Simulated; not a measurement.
{"formula": "MgSiN2", "space_group": "Pna2_1", "property": "vacancy", "of": {"defect": "Mg vacancy", "charge": 0}, "method": {"name": "r²SCAN supercell, relaxed in a fixed cell", "program": "dft", "known_error": "In 25 pure metals the vacancy's energy was 0.3 eV from the measured one on average and up to 1.1 eV off, and five vacancies other than O's in compounds with a gap were 0.2 to 1.1 eV too low; no alloy or metallic compound was checked, and of magnetic compounds only two oxides, whose O vacancies were 0.3 and 0.9 eV too high."}, "notes": ["It is in a supercell of 128 atoms that repeats every 11.9 Å.", "In the compound the chemical potential of Mg is at most its element's, and wherever it is lower, the vacancy costs less by as much.", "Only the neutral defect was calculated, though in a crystal with a gap a charged one may cost less.", "The remaining notes are on the crystal's structure and ground state.", "The gap in r²SCAN is typically 20 to 30% too narrow, by our tests."], "caution": "Some of these results are doubtful; see the notes after them.", "values": {"formation_energy_with_its_atom_put_in_its_element_eV": 6.7, "the_same_with_no_atom_moved_eV": 7.28, "element_as": "hcp Mg (space group P6_3/mmc)", "change_of_net_moment_muB": 2.0}, "structure": {"cell": {"a": 5.272, "b": 6.453, "c": 4.985}, "sites": [["Mg", "4a", 0.0846, 0.1228, 0], ["Si", "4a", 0.0701, 0.6254, 0.0124], ["N", "4a", 0.0484, 0.5953, 0.3594], ["N", "4a", 0.1094, 0.1557, 0.4229]], "relaxed_in": "r²SCAN", "starting_structure": "a calculated one from the Materials Project"}, "ground_state": {"method": "r²SCAN", "program": "dft", "energy_above_hull_meV_per_atom": 0, "magnetic_order": "none"}, "notes_on_the_results": {"notes": ["Relaxing moves the nearest atoms: 4 N by 0.10 to 0.21 Å outwards.", "The crystal's gap in r²SCAN is 4.76 eV, and the vacancy leaves 1.0 electrons in it, about 0.3 eV above the valence band, and 2.0 empty states in it, about 0.7 eV above the valence band. Further filled levels lie up to about 0.1 eV above the valence band.", "Many real oxides, nitrides and halides trap a hole on one or two anions beside a cation's vacancy, and a functional without exact exchange tends to spread it. So such a vacancy's empty levels may lie much deeper in the gap, and nothing here shows that it is a shallow acceptor.", "A learned potential (PET-OMat) gave DFT its first guess, and found no other low minimum by pushing the atoms around this vacancy. Four further starting structures for DFT had a new bond between two of the vacancy's anions. Those gave no clearly lower form. Also relaxed: the same site from a starting structure with bonded anions, 2.90 eV higher (its largest move is N's 1.15 Å, its shortest new contact is N–N at 1.65 Å and its highest filled level lies about 0.9 eV above the valence band); the same site from a starting structure with bonded anions, 2.98 eV higher (its largest move is N's 1.07 Å, its shortest new contact is N–N at 1.68 Å and its highest filled level lies about 0.7 eV above the valence band).", "The remaining notes are on the crystal's structure and ground state.", "Learned potentials relaxed some other structures of this formula and put them higher, and DFT didn't calculate them, so one may still be lower."]}, "run_times": {"this_property": ["The learned potential PET-OMat, relaxations of a supercell with a vacancy (127 atoms, 1 defect position): 1.8 min on 16 vCPUs (AMD EPYC).", "r²SCAN relaxation in a fixed cell, 9 runs (4 k-points): from 32 s (128 atoms, 4 steps) to 2.6 min (127 atoms, spin-polarised, 10 steps) on 16 vCPUs (AMD EPYC), summing to 13 min.", "r²SCAN single point, 19 runs (127 atoms, spin-polarised): from 30 s (4 k-points) to 2.4 min (16 k-points) on 16 vCPUs (AMD EPYC), summing to 20 min.", "r²SCAN single point, 2 runs (16 atoms): 5 s (32 k-points) and 7 s (128 k-points) on 4 vCPUs.", "Together these used 9.3 vCPU-hours.", "Its runs, timed or not, include those on the perfect crystal, but not any shared ones behind its element's energy."]}}